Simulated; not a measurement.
{"series": "Loss of iPr from M(iPr)Cl3 as a radical, in the gas", "what_changes": "the central atom, M", "about": "These values are gathered from the members' own records, and the series may have further members that aren't given here. A pair of members is compared in the methods that have both. The methods disagree on it if two put it in opposite orders, each by more than any stated margin, and it's otherwise too close to tell if one is within that margin. Signs are counted likewise. A percentage is null where the mean size is within the margin. Agreement between methods doesn't show that they're right.", "quantities": [{"quantity": "the reaction's enthalpy at 298 K, in kJ/mol", "methods_and_checks": [{"for": ["Ti(iPr)Cl3", "Zr(iPr)Cl3", "Hf(iPr)Cl3", "V(iPr)Cl3"], "about": "Single points, in Gaussian bases, on PBE0-D3(BJ) structures, with shared vibrational and spin–orbit terms. CCSD(T) is in a triple-zeta basis, with MP2's correction to quadruple zeta. A member may never have been made. The check that follows covers only the members that are marked as within it. On 30 measured transition metals' bond enthalpies (nearly all to F, Cl or methyl, and none of them to Zr or Hf), ωB97M-V is off by a mean of 18 kJ/mol (4.8%), and passes the marks that were set beforehand."}, {"for": ["Si(iPr)Cl3", "Ge(iPr)Cl3", "Sn(iPr)Cl3"], "about": "Single points, in Gaussian bases, on PBE0-D3(BJ) structures, with shared vibrational and spin–orbit terms. CCSD(T) is in a triple-zeta basis, with MP2's correction to quadruple zeta. A member may never have been made. The check that follows covers only the members that are marked as within it. On 36 measured main-group bond enthalpies (nearly all to H, halogens or alkyls, and none of them to Ga or In), ωB97M-V is off by a mean of 10 kJ/mol (3.1%), and passes the marks that were set beforehand."}], "members": [{"member": "Ti(iPr)Cl3", "note": "It's within the check. ωB97M-V's reaction energy is 31 kJ/mol below CCSD(T)'s 224 (both electronic), so the main value is unsure.", "ωB97M-V": 183.9, "PBE0-D3(BJ)": 187.3, "r²SCAN-D4": 199.7, "ωB97M(2)": 206.3, "CCSD(T)": 214.6}, {"member": "Zr(iPr)Cl3", "ωB97M-V": 258.4, "PBE0-D3(BJ)": 252.5, "r²SCAN-D4": 242.6, "ωB97M(2)": 263.1, "CCSD(T)": 265.5}, {"member": "Hf(iPr)Cl3", "ωB97M-V": 286.7, "PBE0-D3(BJ)": 276.0, "r²SCAN-D4": 264.8, "ωB97M(2)": 293.6, "CCSD(T)": 289.8}, {"member": "V(iPr)Cl3", "note": "It's within the check. ωB97M-V's reaction energy is 32 kJ/mol below CCSD(T)'s 192 (both electronic), so the main value is unsure. The DFT code warned of VCl3 in CCSD(T) (reference not lowest), so that method's value is less sure.", "ωB97M-V": 150.4, "PBE0-D3(BJ)": 153.1, "r²SCAN-D4": 172.0, "ωB97M(2)": 183.5, "CCSD(T)": 182.3}, {"member": "Si(iPr)Cl3", "note": "It's within the check.", "ωB97M-V": 372.5, "PBE0-D3(BJ)": 347.0, "r²SCAN-D4": 327.3, "ωB97M(2)": 376.7, "CCSD(T)": 370.6}, {"member": "Ge(iPr)Cl3", "note": "It's within the check.", "ωB97M-V": 307.6, "PBE0-D3(BJ)": 295.0, "r²SCAN-D4": 276.3, "ωB97M(2)": 322.2, "CCSD(T)": 323.2}, {"member": "Sn(iPr)Cl3", "note": "It's within the check.", "ωB97M-V": 261.0, "PBE0-D3(BJ)": 247.7, "r²SCAN-D4": 229.1, "ωB97M(2)": 272.2, "CCSD(T)": 271.9}], "agreement": {"margin": 4.0, "all methods": {"on_each_member's_sign": {"agree": 7, "disagree": 0}, "on_each_pair's_order": {"agree": 20, "disagree": 1}}, "PBE0-D3(BJ) against ωB97M-V": {"on_each_member's_sign": {"agree": 7, "disagree": 0}, "on_each_pair's_order": {"agree": 20, "disagree": 0, "too_close_to_tell": 1}, "mean_difference": -8.84, "mean_absolute_difference_as_percent_of_the_mean_size": 4.1, "mean_absolute_difference_in_changes_between_members_as_percent_of_their_mean_size": 13.3}, "r²SCAN-D4 against ωB97M-V": {"on_each_member's_sign": {"agree": 7, "disagree": 0}, "on_each_pair's_order": {"agree": 20, "disagree": 0, "too_close_to_tell": 1}, "mean_difference": -15.5, "mean_absolute_difference_as_percent_of_the_mean_size": 10.1, "mean_absolute_difference_in_changes_between_members_as_percent_of_their_mean_size": 33.0}, "ωB97M(2) against ωB97M-V": {"on_each_member's_sign": {"agree": 7, "disagree": 0}, "on_each_pair's_order": {"agree": 20, "disagree": 0, "too_close_to_tell": 1}, "mean_difference": 13.9, "mean_absolute_difference_as_percent_of_the_mean_size": 5.3, "mean_absolute_difference_in_changes_between_members_as_percent_of_their_mean_size": 13.8}, "CCSD(T) against ωB97M-V": {"on_each_member's_sign": {"agree": 7, "disagree": 0}, "on_each_pair's_order": {"agree": 20, "disagree": 0, "too_close_to_tell": 1}, "mean_difference": 13.9, "mean_absolute_difference_as_percent_of_the_mean_size": 5.6, "mean_absolute_difference_in_changes_between_members_as_percent_of_their_mean_size": 17.5}}}, {"quantity": "the length of the bond that breaks, in Å", "methods_and_checks": ["Relaxed in PBE0-D3(BJ), in the DFT code. On 33 measured gas-phase bond lengths, PBE0-D3(BJ) is off by a mean of 0.009 Å (0.5%), and passes the marks that were set beforehand."], "members": [{"member": "Ti(iPr)Cl3", "PBE0-D3(BJ)": 2.029}, {"member": "Zr(iPr)Cl3", "PBE0-D3(BJ)": 2.175}, {"member": "Hf(iPr)Cl3", "PBE0-D3(BJ)": 2.167}, {"member": "V(iPr)Cl3", "PBE0-D3(BJ)": 1.973}, {"member": "Si(iPr)Cl3", "PBE0-D3(BJ)": 1.86}, {"member": "Ge(iPr)Cl3", "PBE0-D3(BJ)": 1.946}, {"member": "Sn(iPr)Cl3", "PBE0-D3(BJ)": 2.149}]}]}